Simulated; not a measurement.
{"formula": "La3Ge4", "space_group": "Cmcm", "property": "relaxed structure and formation energy", "method": {"name": "r²SCAN", "program": "dft", "known_error": "On alloys and other crystals with few anions or none in our tests, it missed measured formation enthalpies by 0.05 eV per atom and volumes by 1.5% on average. Its competing phases and elements may have used any of our builds. Put on one zero, their energies agreed within 0.13 meV per atom in nine of ten, but about one magnetic run in fifty ended in another state."}, "notes": ["A learned potential took the relaxation's first steps, and DFT finished it. No distortion of lower symmetry was looked for, except any that an order of spins or orbitals brings, so the crystal may be unstable against one.", "The hull is built from a list of measured and predicted phases of these elements, in the same method. Most of those were relaxed by a learned potential and then loosely by DFT, which in a few left the potential's cell as it was.", "The states at the Fermi level are averaged over about 0.1 eV.", "A label such as La1 counts that element's sites, in the structure's order.", "The formation energy is relative to double hcp La and diamond Ge.", "Our list of phases has no other structure of this formula, so none was compared."], "values": {"formation_energy_eV_per_atom": -0.863, "energy_above_hull_meV_per_atom": 29, "cohesive_energy_eV_per_atom": 4.76, "band_gap_eV": 0.0, "states_at_fermi_level_per_eV_per_atom": 0.42, "unenhanced_sommerfeld_coefficient_mJ_per_K2_per_mol_of_atoms": 0.99, "density_g_per_cm3": 6.49, "volume_Å3_per_atom": 25.87, "magnetic_order": "none", "dimensions_of_bonding": 3, "is_polar": false, "nearest_neighbours_Å": {"Ge–Ge": 2.6, "La–Ge": 3.12}, "neighbours": {"La1": "9 Ge (7 at 3.13 to 3.30 and 2 at 3.71 Å) and 6 La (4 at 3.93 and 2 at 3.98 Å)", "La2": "9 Ge (8 at 3.12 to 3.26 and 1 at 3.90 Å) and 5 La (2 at 3.93, 2 at 3.95 and 1 at 3.98 Å)", "Ge1": "4 Ge at 3.01 Å and 8 La (4 at 3.26, 2 at 3.71 and 2 at 3.90 Å)", "Ge2": "2 Ge at 2.60 Å (105° apart) and 7 La (1 at 3.13, 4 at 3.26 and 2 at 3.30 Å)", "Ge3": "3 Ge (1 at 2.60 and 2 at 3.01 Å) and 6 La at 3.12 to 3.24 Å"}, "lowest_mixture_of_other_formulas": [{"formula": "La3Ge5", "space_group": "Fdd2", "share_of_atoms": 0.571, "formation_energy_eV_per_atom": -0.855, "structure_is_from": "the Materials Project"}, {"formula": "LaGe", "space_group": "Cmcm", "share_of_atoms": 0.429, "formation_energy_eV_per_atom": -0.942, "structure_is_from": "the Materials Project"}], "energy_above_that_mixture_meV_per_atom": 29}, "structure": {"cell": {"a": 4.377, "b": 11.198, "c": 14.78}, "sites": [["La", "4c", 0, 0.0337, 0.25], ["La", "8f", 0, 0.325, 0.0957], ["Ge", "4a", 0, 0, 0], ["Ge", "4c", 0, 0.7542, 0.25], ["Ge", "8f", 0, 0.3867, 0.61]], "relaxed_in": "r²SCAN", "before_relaxation": {"source": "a calculated one from the Open Quantum Materials Database", "space_group": "Cmcm", "cell": {"a": 4.354, "b": 11.227, "c": 14.831}, "sites": [["La", "4c", 0, 0.0373, 0.25], ["La", "8f", 0, 0.3278, 0.0963], ["Ge", "4a", 0, 0, 0], ["Ge", "4c", 0, 0.7591, 0.25], ["Ge", "8f", 0, 0.3836, 0.6094]]}}, "notes_on_the_results": {"notes": ["The relaxed crystal is itself among the listed phases, one built by analogy with a form of Tb₃Ge₄.", "No lower state came from starting with parallel spins."]}, "run_times": {"relaxation_and_ground_state": ["The learned potential PET-MAD, first guess at the structure, which DFT may not use (14 atoms): 15 s on 4 vCPUs (AMD EPYC).", "r²SCAN single point, 2 runs (14 atoms): 13 s (96 k-points, light settings) and 19 s (24 k-points, spin-polarised) on 4 vCPUs (AMD EPYC).", "r²SCAN single point, 3 runs (14 atoms): from 12 s to 13 s (both of those: 96 k-points, spin-polarised, light settings) on 16 vCPUs (AMD EPYC), summing to 37 s.", "r²SCAN relaxation (14 atoms, 120 k-points, 5 steps): 11 s on 16 vCPUs (AMD EPYC).", "r²SCAN single point with band energies (14 atoms, 180 k-points, bands at 150 k-points): 29 s on 16 vCPUs (AMD EPYC).", "Together these used 24 vCPU-minutes."]}}